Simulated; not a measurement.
{"material": "ZrO2 with Sc on 12.5% of the cation sites and W on 6.25% of the cation sites, stress-free", "series": ["Fluorite oxides with 4 Sc on cation sites and 2 W on cation sites, in a cell of 32 formula units, stress-free: the host changes", "ZrO2 with 4 X on cation sites and 2 W on cation sites, in a cell of 32 formula units, stress-free: the element X changes", "ZrO2 with 2n Sc on cation sites and n W on cation sites, in a cell of 32 formula units, stress-free: the number n changes"], "method": "Plane-wave PAW DFT in our DFT code, with static nuclei, in a neutral periodic cell of 32 formula units, Zr26Sc4W2O64. Structures were searched with the learned potential PET-MAD, which also proposed the steps, and relaxed on r²SCAN+rVV10's forces at the k-point (¼, ¼, ¼). Values in r²SCAN, PBEsol and LDA are each relaxed again in that functional, on its own lattice, and HSE06's are single points on the r²SCAN+rVV10 structures. Energies, gaps and charges are taken on four k-points that include Γ, after a search for lower electronic states, which also tries spin in the main method, and in the others if the gap is narrow. A gap is between the last filled and the first empty level there, a defect's included. The smooth cutoff is centred at 570 eV, or 510 eV in HSE06. The cell's edges are free and its angles held, but for the monoclinic phase's own. The polar phase's long axis is a, its polar and spacer layers alternate along b, and its polar axis is c. Space groups are those of the pure oxides. Each phase was tested for a plateau by relaxing its atoms further, towards 0.001 eV/Å, and then its cell if they moved, and any fall of over 0.5 meV per formula unit was kept. The cations are in one fixed quasi-random arrangement. Coordinations are Hoppe's effective ones, with their weighted bond lengths. The search for the tetragonal phase leans against forms in which Hf and Zr lose their eighth bond, and of two searches for a sevenfold phase, one that keeps it whole is preferred to one that half collapses. Two cells' levels are lined up by the mean electrostatic potential at their O atoms. There is no vibrational, surface or interface energy.", "known_errors": ["The checks against measurements give mean differences, for r²SCAN+rVV10 unless another method is named. Our marks were set beforehand. A value's is in brackets, and changes between compositions or stresses have to be within 50% of their size, with 80% going the right way.", "The polar phase's lattice constants, against measured ones of HfO2 with Ce, Y or Zr and of ZrO2: 0.6% off on 16 values (mark 1%). This met our marks.", "The HSE06 gap, against a film of Hf0.5Zr0.5O2: 6% too high on 1 value (mark 10%). This met our marks.", "The tetragonal phase's energy over the monoclinic's at 0 K, against the heats of that change in hot HfO2 and ZrO2: 28% too high on 2 values (mark 30%); the change is 98% off. This missed our marks.", "Whether the dopants with which one lab found a high remanent polarisation (Y, La, Sr, Ba, Nd, Sm and Er) favour polar over monoclinic HfO2, at 6.25%, more than those with a low one (Al, Ga, In, Mg, Co and Ni): 42 of 42 pairs go the right way. This met our marks. The order within either group wasn't tested.", "Which way HfO2's phases move with more Y, Sr, Ba, Mg or Ce, against experiment: 5 of 6 go the right way. This met our marks. The wrong one is Mg's.", "Other dopants weren't checked, nor the effects of vacancies or strain.", "VASP's r²SCAN+rVV10 differs by 6% on 23 energies (of 36 meV per formula unit on average).", "In undoped crystals, on 33 energies (of 47 meV per formula unit on average), the differences from the RPA are 6% for r²SCAN+rVV10, 33% for r²SCAN, 13% for PBEsol, 35% for LDA and 50% for HSE06.", "A doped cell's stress-free phases are searched twice, the second time harder. So a lower form may remain.", "Another quasi-random arrangement of the dopants changed 84 energies between phases by 24% on average, and 28 meV per formula unit at most."], "doubts": ["Some of these results are doubtful; see the notes after them."], "energy_over_the_polar_phase_meV_per_formula_unit": {"monoclinic (P2₁/c)": {"r²SCAN+rVV10": -42.7, "r²SCAN": -55.8, "PBEsol": -60.4, "LDA": -50.5, "HSE06": -66.1, "methods_agree_on_the_sign": "yes"}, "antipolar orthorhombic (Pbca)": {"r²SCAN+rVV10": -7.8, "r²SCAN": -2.3, "PBEsol": -6.0, "LDA": -9.8, "HSE06": 0.9, "methods_agree_on_the_sign": "too close to tell"}, "tetragonal (P4₂/nmc)": {"r²SCAN+rVV10": -2.6, "r²SCAN": -1.6, "PBEsol": -0.7, "LDA": -9.5, "HSE06": -3.1, "methods_agree_on_the_sign": "too close to tell"}, "non-polar orthorhombic (Pbcn)": {"r²SCAN+rVV10": 64.1, "r²SCAN": 27.7, "PBEsol": 62.9, "HSE06": 3.7, "methods_agree_on_the_sign": "yes among these, but there is no value in LDA"}}, "lowest_of_these": {"r²SCAN+rVV10": "monoclinic", "r²SCAN": "monoclinic", "PBEsol": "monoclinic", "LDA": "monoclinic", "HSE06": "monoclinic"}, "r²SCAN+rVV10_over_the_polar_phase_in_two_other_quasi_random_arrangements_searched_once_meV_per_formula_unit": [{"monoclinic": -38.8, "antipolar": -10.5, "tetragonal": 9.5, "Pbcn": 66.0}, {"monoclinic": -28.0, "antipolar": -13.6, "tetragonal": 12.7, "Pbcn": 65.9}], "changes": {"from": "ZrO2, stress-free", "the monoclinic (P2₁/c) phase's energy over the polar phase's, in meV per formula unit": {"r²SCAN+rVV10": -8.5, "r²SCAN": -5.4, "PBEsol": -7.7, "LDA": -11.0, "HSE06": -3.4, "methods_agree_on_the_sign": "yes"}, "the antipolar orthorhombic (Pbca) phase's energy over the polar phase's, in meV per formula unit": {"r²SCAN+rVV10": 6.0, "r²SCAN": 7.7, "PBEsol": 5.2, "LDA": 3.4, "HSE06": 8.3, "methods_agree_on_the_sign": "yes"}, "the tetragonal (P4₂/nmc) phase's energy over the polar phase's, in meV per formula unit": {"r²SCAN+rVV10": -29.4, "r²SCAN": -32.0, "PBEsol": -26.7, "LDA": -19.6, "HSE06": -34.8, "methods_agree_on_the_sign": "yes"}, "the polar phase's gap, in eV": {"r²SCAN+rVV10": -1.65, "r²SCAN": -1.61, "PBEsol": -1.49, "LDA": -1.56, "HSE06": -1.75, "methods_agree_on_the_sign": "yes"}, "the polar phase's last filled and first empty levels, in eV": {"HSE06": [0.14, -1.62]}}, "phases": {"polar orthorhombic (Pca2₁)": {"search": "PET-MAD relaxed 51 starts, of which 51 kept this phase, and r²SCAN+rVV10 refined 2.", "r²SCAN+rVV10": {"a_b_c_A": [5.265, 5.04, 5.068], "volume_per_cation_site_A3": 33.62, "by_element": {"Sc": {"coordination": 6.5, "bond_A": 2.154, "bader_charge_e": 2.14}, "Zr": {"coordination": 6.6, "bond_A": 2.139, "bader_charge_e": 2.69}, "W": {"coordination": 5.7, "bond_A": 1.938, "bader_charge_e": 3.12}, "O": {"coordination": 3.3, "bond_A": 2.118, "bader_charge_e": -1.32}}, "mean_anion_shifts_from_fluorite_A": {"tetragonal_along_a": 0.365, "polar_along_c": 0.271, "antipolar_along_c": 0.275}, "rms_shift_from_the_pure_phase_A": 0.09}, "r²SCAN": {"a_b_c_A": [5.286, 5.053, 5.083]}, "PBEsol": {"a_b_c_A": [5.25, 5.03, 5.057]}, "LDA": {"a_b_c_A": [5.201, 4.993, 5.015]}, "gap_eV": {"r²SCAN+rVV10": 2.75, "r²SCAN": 2.79, "PBEsol": 2.38, "LDA": 2.34, "HSE06": 3.77}}, "monoclinic (P2₁/c)": {"search": "PET-MAD relaxed 51 starts, of which 51 kept this phase, and r²SCAN+rVV10 refined 2.", "r²SCAN+rVV10": {"a_b_c_A": [5.26, 5.102, 5.21], "angles_deg": [90.0, 90.0, 99.1], "volume_per_cation_site_A3": 34.52, "by_element": {"Sc": {"coordination": 6.6, "bond_A": 2.151, "bader_charge_e": 2.13}, "Zr": {"coordination": 6.7, "bond_A": 2.137, "bader_charge_e": 2.68}, "W": {"coordination": 6.2, "bond_A": 1.967, "bader_charge_e": 3.13}, "O": {"coordination": 3.3, "bond_A": 2.123, "bader_charge_e": -1.32}}}, "r²SCAN": {"a_b_c_A": [5.307, 5.129, 5.203], "angles_deg": [90.0, 90.0, 99.3]}, "PBEsol": {"a_b_c_A": [5.269, 5.104, 5.19], "angles_deg": [90.0, 90.0, 99.5]}, "LDA": {"a_b_c_A": [5.21, 5.059, 5.159], "angles_deg": [90.0, 90.0, 99.4]}, "gap_eV": {"r²SCAN+rVV10": 2.84, "r²SCAN": 2.8, "PBEsol": 2.44, "LDA": 2.45, "HSE06": 3.85}, "last_filled_and_first_empty_levels'_shifts_from_the_polar_phase_eV": {"HSE06": [-0.01, 0.08]}}, "antipolar orthorhombic (Pbca)": {"search": "PET-MAD relaxed 51 starts, of which 51 kept this phase, and r²SCAN+rVV10 refined 2.", "r²SCAN+rVV10": {"a_b_c_A": [5.239, 5.012, 5.066], "volume_per_cation_site_A3": 33.26, "by_element": {"Sc": {"coordination": 6.8, "bond_A": 2.166, "bader_charge_e": 2.14}, "Zr": {"coordination": 6.7, "bond_A": 2.143, "bader_charge_e": 2.69}, "W": {"coordination": 6.3, "bond_A": 1.97, "bader_charge_e": 3.13}, "O": {"coordination": 3.3, "bond_A": 2.125, "bader_charge_e": -1.32}}}, "r²SCAN": {"a_b_c_A": [5.249, 5.027, 5.081]}, "PBEsol": {"a_b_c_A": [5.228, 5.003, 5.056]}, "LDA": {"a_b_c_A": [5.188, 4.965, 5.013]}, "gap_eV": {"r²SCAN+rVV10": 2.74, "r²SCAN": 2.76, "PBEsol": 2.36, "LDA": 2.32, "HSE06": 3.75}, "last_filled_and_first_empty_levels'_shifts_from_the_polar_phase_eV": {"HSE06": [-0.11, -0.12]}}, "tetragonal (P4₂/nmc)": {"search": "PET-MAD relaxed 51 starts, of which 51 kept this phase, and r²SCAN+rVV10 refined 2.", "r²SCAN+rVV10": {"a_b_c_A": [5.201, 5.088, 5.068], "volume_per_cation_site_A3": 33.52, "by_element": {"Sc": {"coordination": 6.4, "bond_A": 2.157, "bader_charge_e": 2.14}, "Zr": {"coordination": 6.6, "bond_A": 2.15, "bader_charge_e": 2.7}, "W": {"coordination": 5.1, "bond_A": 1.875, "bader_charge_e": 3.14}, "O": {"coordination": 3.2, "bond_A": 2.115, "bader_charge_e": -1.33}}, "rms_shift_from_the_pure_phase_A": 0.21, "share_of_Hf_and_Zr_with_eight_bonds_of_those_that_vacancies_allow": 0.88}, "r²SCAN": {"a_b_c_A": [5.231, 5.097, 5.078]}, "PBEsol": {"a_b_c_A": [5.181, 5.078, 5.057]}, "LDA": {"a_b_c_A": [5.11, 5.041, 5.02]}, "gap_eV": {"r²SCAN+rVV10": 3.35, "r²SCAN": 3.37, "PBEsol": 2.98, "LDA": 2.93, "HSE06": 4.4}, "last_filled_and_first_empty_levels'_shifts_from_the_polar_phase_eV": {"HSE06": [-0.19, 0.45]}}, "non-polar orthorhombic (Pbcn)": {"search": "PET-MAD relaxed 51 starts, of which 51 kept this phase, and r²SCAN+rVV10 refined 2.", "r²SCAN+rVV10": {"a_b_c_A": [5.63, 4.985, 5.176], "volume_per_cation_site_A3": 36.32, "by_element": {"Sc": {"coordination": 5.7, "bond_A": 2.103, "bader_charge_e": 2.14}, "Zr": {"coordination": 5.6, "bond_A": 2.09, "bader_charge_e": 2.69}, "W": {"coordination": 5.2, "bond_A": 1.89, "bader_charge_e": 3.15}, "O": {"coordination": 2.8, "bond_A": 2.067, "bader_charge_e": -1.33}}}, "r²SCAN": {"a_b_c_A": [5.723, 4.956, 5.22]}, "PBEsol": {"a_b_c_A": [5.677, 4.951, 5.187]}, "gap_eV": {"r²SCAN+rVV10": 3.3, "r²SCAN": 3.36, "PBEsol": 2.98, "HSE06": 4.32}, "last_filled_and_first_empty_levels'_shifts_from_the_polar_phase_eV": {"HSE06": [-0.29, 0.27]}}}, "r²SCAN+rVV10_structure_of_the_polar_phase": {"cell_A": [[10.53, 0.0, 0.0], [0.0, 10.08, 0.0], [0.0, 0.0, 10.136]], "fractional_positions": {"Sc": "0.0150 0.0080 0.9987; 0.5225 0.5095 0.5058; 0.4841 0.7385 0.7460; 0.7362 0.5097 0.2583", "Zr": "0.0130 0.0094 0.5001; 0.9801 0.2413 0.2482; 0.9871 0.2403 0.7512; 0.0148 0.5099 0.9985; 0.0124 0.5112 0.4997; 0.9818 0.7437 0.2511; 0.9825 0.7456 0.7527; 0.2283 0.0053 0.2500; 0.2346 0.0066 0.7500; 0.2610 0.2421 0.9938; 0.2630 0.2406 0.4998; 0.2376 0.5115 0.7450; 0.2695 0.7467 0.9936; 0.2663 0.7401 0.5020; 0.5178 0.0061 0.0001; 0.5133 0.9980 0.5081; 0.4860 0.2421 0.7506; 0.5160 0.5120 0.9902; 0.4876 0.7370 0.2462; 0.7369 0.0065 0.2482; 0.7357 0.0089 0.7511; 0.7677 0.2420 0.0019; 0.7671 0.2489 0.5047; 0.7329 0.5114 0.7480; 0.7657 0.7384 0.9996; 0.7610 0.7398 0.4982", "W": "0.2339 0.5111 0.2478; 0.4883 0.2382 0.2608", "O": "0.1377 0.1487 0.1275; 0.1131 0.1448 0.3759; 0.1355 0.1432 0.6237; 0.1198 0.1473 0.8740; 0.0738 0.4190 0.1905; 0.1928 0.4150 0.4154; 0.0718 0.4076 0.6732; 0.1835 0.4104 0.9286; 0.1485 0.6362 0.1313; 0.1169 0.6391 0.3703; 0.1320 0.6459 0.6242; 0.1169 0.6447 0.8772; 0.0673 0.9066 0.1784; 0.1821 0.9092 0.4271; 0.0666 0.9103 0.6773; 0.1816 0.9078 0.9249; 0.3956 0.1321 0.1348; 0.3639 0.1084 0.3724; 0.3837 0.1090 0.6243; 0.3661 0.1026 0.8805; 0.3091 0.3579 0.1898; 0.4385 0.3337 0.4126; 0.3187 0.3418 0.6728; 0.4292 0.3417 0.9286; 0.3795 0.5952 0.1266; 0.3524 0.6013 0.3616; 0.3800 0.6036 0.6172; 0.3686 0.6058 0.8723; 0.3208 0.8460 0.1730; 0.4327 0.8349 0.4258; 0.3185 0.8433 0.6738; 0.4351 0.8391 0.9318; 0.6337 0.1460 0.1309; 0.6048 0.1476 0.3688; 0.6352 0.1442 0.6224; 0.6151 0.1442 0.8767; 0.5534 0.3831 0.1834; 0.6840 0.4082 0.4314; 0.5683 0.4074 0.6828; 0.6808 0.4087 0.9315; 0.6296 0.6325 0.1236; 0.6132 0.6460 0.3741; 0.6350 0.6418 0.6229; 0.6191 0.6460 0.8726; 0.5662 0.9089 0.1806; 0.6831 0.9154 0.4312; 0.5672 0.9105 0.6807; 0.6839 0.9127 0.9351; 0.8835 0.1038 0.1260; 0.8611 0.1111 0.3755; 0.8863 0.1065 0.6265; 0.8651 0.1108 0.8741; 0.8201 0.3444 0.1784; 0.9390 0.3405 0.4313; 0.8208 0.3427 0.6812; 0.9368 0.3412 0.9326; 0.8916 0.6120 0.1230; 0.8657 0.6066 0.3758; 0.8840 0.6077 0.6249; 0.8673 0.6023 0.8751; 0.8118 0.8366 0.1829; 0.9316 0.8418 0.4281; 0.8156 0.8411 0.6787; 0.9289 0.8403 0.9282"}}, "notes_on_the_results": {"doubts": ["In LDA, the Pbcn phase relaxed to a structure nearer to the tetragonal phase. It ended 0.22 Å rms from the pure tetragonal phase, with 0 atoms over 0.7 Å from its sites, and 11% of the way to the monoclinic phase."]}, "run_times": ["one phase's search with PET-MAD, and its r²SCAN+rVV10 relaxations in our DFT code, 20 runs (96 atoms): 114 to 541 s each on 8 vCPUs (AMD EPYC, AMD EPYC 9755, Intel Xeon, Intel Xeon 6975P-C).", "tighter r²SCAN+rVV10 relaxations of the phases in our DFT code, 15 runs (96 atoms): 44 to 77 s each on 8 vCPUs (AMD EPYC 9755).", "r²SCAN+rVV10 single points in our DFT code, with a search for lower electronic states and Bader charges (96 atoms): 1,846 s on 8 vCPUs (AMD EPYC 9755).", "the phases, bands and saddle relaxed again in r²SCAN, in our DFT code, with steps from PET-MAD (96 atoms): 2,229 s on 8 vCPUs (AMD EPYC 9755).", "tighter r²SCAN relaxations of the phases in our DFT code (96 atoms): 309 s on 8 vCPUs (AMD EPYC 9755).", "r²SCAN single points in our DFT code, with a search for lower electronic states (96 atoms): 837 s on 8 vCPUs (AMD EPYC 9755).", "the phases, bands and saddle relaxed again in PBEsol, in our DFT code, with steps from PET-MAD (96 atoms): 1,518 s on 8 vCPUs (AMD EPYC 9755).", "tighter PBEsol relaxations of the phases in our DFT code (96 atoms): 285 s on 8 vCPUs (AMD EPYC 9755).", "PBEsol single points in our DFT code, with a search for lower electronic states (96 atoms): 172 s on 8 vCPUs (AMD EPYC 9755).", "the phases, bands and saddle relaxed again in LDA, in our DFT code, with steps from PET-MAD (96 atoms): 3,880 s on 8 vCPUs (AMD EPYC 9755).", "tighter LDA relaxations of the phases in our DFT code (96 atoms): 170 s on 8 vCPUs (AMD EPYC 9755).", "LDA single points in our DFT code, with a search for lower electronic states (96 atoms): 135 s on 8 vCPUs (AMD EPYC 9755).", "HSE06 single points in our DFT code, with a search for lower electronic states, 2 runs (96 atoms): 63 to 74 s each on one H100.", "r²SCAN+rVV10 single points in our DFT code, with a search for lower electronic states, 3 runs (96 atoms): 168 to 264 s each on 8 vCPUs (AMD EPYC 9755)."]}